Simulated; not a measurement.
{"formula": "Nb2RhAu", "space_group": "P4/mmm", "property": "electric field gradients and quadrupole couplings", "method": {"name": "r²SCAN", "program": "dft", "known_error": "These runs use's own PAW data, which differ from the ground state's."}, "notes": ["The gradients are for atoms at rest. Vzz is the tensor's principal value of largest size. A coupling is the size of eQVzz/h, for the isotope's tabulated quadrupole moment Q (Stone, IAEA, INDC(NDS)-0833, 2021).", "Spin–orbit coupling is left out, which can move the gradients at and beside Au. In our tests it moved some heavy elements' by next to nothing, and Bi's in Bi₂Se₃ by over half."], "caution": "Some of these results are doubtful; see the notes after them.", "values": {"sites": {"Nb": {"Vzz_1e21_V_per_m2": 0.38, "asymmetry": 0.24, "isotope": "93Nb", "quadrupole_coupling_size_MHz": 2.97, "highest_NQR_line_MHz": 0.492}, "Rh": {"Vzz_1e21_V_per_m2": -3.61, "asymmetry": 0.0}, "Au": {"Vzz_1e21_V_per_m2": -8.17, "asymmetry": 0.0, "Vzz_axis": "along c", "isotope": "197Au", "quadrupole_coupling_size_MHz": 108, "highest_NQR_line_MHz": 54.0}}}, "structure": {"cell": {"a": 3.979, "c": 4.122}, "sites": [["Nb", "2e", 0, 0.5, 0.5], ["Rh", "1a", 0, 0, 0], ["Au", "1c", 0.5, 0.5, 0]], "relaxed_in": "r²SCAN", "starting_structure": "a calculated one from the Alexandria database"}, "ground_state": {"method": "r²SCAN", "program": "dft", "energy_above_hull_meV_per_atom": 1, "magnetic_order": "none"}, "notes_on_the_results": {"notes": ["By Löwdin's projections in the DFT code, Au's d orbitals hold 9.44 electrons, and dxy + dx²−y² − (dxz + dyz)/2 − dz² is +0.03, with z along the axis of Vzz. These counts move charge from anions to cations, so they compare only between sites with like neighbours, and to about 0.03 electron. A positive imbalance makes Vzz more positive, but uneven p orbitals, which aren't counted, often outweigh it.", "The gradient at Au is less sure than the known error says. Those of linear gold(I) were 11 to 38% too small, and those of square-planar gold(III) up to 1.9 mm/s off, most of all where the measured one is near zero.", "At Nb and Rh, a coarser mesh of k-points may change the gradient by up to a quarter, or by 0.04 × 10²¹ V/m² where it is small."]}, "run_times": {"this_property": ["r²SCAN single point with electric field gradients (4 atoms, 14,896 k-points): 2.0 min on 4 vCPUs (Intel Xeon).", "r²SCAN single point with electric field gradients on a coarser k-mesh as a check (4 atoms, 5,850 k-points): 58 s on 4 vCPUs (Intel Xeon).", "r²SCAN single point (4 atoms, 3,168 k-points): 18 s on 4 vCPUs (AMD EPYC).", "Together these used 13 vCPU-minutes."]}}